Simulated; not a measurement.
{"formula": "NaBiCd2F8", "space_group": "I4/mmm", "property": "spin–orbit splittings at the band edges", "method": {"name": "r²SCAN with spin–orbit coupling", "program": "dft", "known_error": "In our tests on 11 semiconductors with no atom heavier than tellurium, r²SCAN's split-off energies were typically 5% under the measured ones (in Carrier and Wei, arXiv:cond-mat/0403409), while its gaps are usually too narrow, and its spin splittings have had only one test against measurement (Sakano et al., arXiv:1205.3005)."}, "notes": ["The bands, and so the gap, were made self-consistent with spin–orbit coupling, with no atom moved.", "The crystal has an inversion, which with time reversal keeps every level twofold, so no band's spins are split.", "Coordinates of k are in the reciprocal axes of the conventional cell.", "The remaining notes are on the crystal's structure and ground state.", "Without spin–orbit coupling, the gap in r²SCAN of a compound of Pb, Bi or Po can be far wider than the real one, as it is in PbTe and Bi₂Te₃.", "With spin–orbit coupling a gap in r²SCAN is usually too narrow, so it needn't be nearer the real one than the gap without."], "structure": {"cell": {"a": 5.447, "c": 10.947}, "sites": [["Na", "2a", 0, 0, 0], ["Bi", "2b", 0, 0, 0.5], ["Cd", "4d", 0, 0.5, 0.25], ["F", "16m", 0.2464, 0.2464, 0.3723]], "relaxed_in": "r²SCAN", "starting_structure": "a calculated one, made by putting other elements into a structure from the Materials Project or the Crystallography Open Database and relaxing it with the learned potential PET-OMat"}, "values": {"r²SCAN_gap_without_the_coupling_eV": 4.58, "r²SCAN_gap_with_the_coupling_eV": 4.25, "valence_top_at": "zone-boundary point k = (0.5, 0.5, 0.5)", "conduction_bottom_at": "zone-boundary point k = (0, 0, 1)", "valence_spin_splitting_meV": 0, "valence_spin_splitting_coefficient_α_eV_Å": 0, "conduction_spin_splitting_meV": 0, "conduction_spin_splitting_coefficient_α_eV_Å": 0}, "ground_state": {"method": "r²SCAN", "program": "dft", "energy_above_hull_meV_per_atom": 4, "magnetic_order": "none"}, "notes_on_the_results": {"notes": ["Without the coupling, neither edge is a threefold level that lies clear of the other bands, so no split-off energy is given."]}, "run_times": {"this_property": ["r²SCAN+SOC single point with band energies (12 atoms, 75 k-points, with a search for the band edges over many further k-points): 9 s on 16 vCPUs (AMD EPYC)."]}}